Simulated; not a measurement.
{"title": "Electromigration barriers: the Al adatom on Al2Lu(100)", "crystal": {"formula": "Al2Lu", "structure": "C15", "space group": "Fd-3m (227)", "r²SCAN conventional cell's edges in Å, and its angles": [7.704, 7.704, 7.704, 90.0, 90.0, 90.0]}, "face": "An ideal cut, bare and relaxed, with no search for a reconstruction or segregation. It has Lu outermost. Of this plane's 2 ideal cuts it's the lowest in r²SCAN, at the exact composition. Those cuts are all between whole layers. A face with only part of its top layer wasn't among them, and can be lower.", "method": "Plane-wave PAW DFT, in a periodic slab of 64 atoms, 9.5 Å thick, with its lowest layers held, about 15 Å of vacuum and a dipole correction, at the perfect crystal's lattice at 0 K, with no spin–orbit coupling or zero-point energy. The learned potential PET-MAD proposed the starting structures, and gives none of the values. Structures and vibrations are r²SCAN's, without spin, with 0.25 eV of Gaussian smearing and k-points about 0.20 Å⁻¹ apart. Energies are single points on an interpolated mesh that is twice as fine, extrapolated from 0.15 eV of smearing to none, each with a search for lower electronic and magnetic states at 0.29 Å⁻¹. PBEsol and RPBE take those structures, scaled to their own volumes of the crystal. The smooth cutoff's middle is 360 eV in r²SCAN and 360 eV in the others.", "lab_check": "This method missed its lab check. The main method differed from 11 measured barriers of a metal's own adatom, on faces of Al, Cu, Ir, Rh and W, by 22% on average (9 too high), and gave no value for 1 more. Our limit for passing is 20%. Vacancies, formation energies and compounds' faces are unchecked.", "our_tests": "In r²SCAN, on pure metals, larger slabs moved 47 defects' easiest barriers on average by 5% of their mean size (0.29 eV at most, and 8 by over 10%), their formation energies by 10% (0.22 eV, and 22), and 39 activation energies by 4% (0.28 eV, and 7). Denser k-points moved barriers and activation energies by under 1% on average, and δD's prefactor by up to twofold. Compounds' faces weren't tested so. A search can miss a lower form or route. ", "about": "As this defect travels it carries 1 Al atom with it. A migration barrier is the highest saddle of the lowest route found on which the defect advances without end, over the lowest form that has the same atoms, which needn't lie on that route. How much it carries depends on its number too, so the activation energy adds its formation energy, with atoms taken from or given to the bulk. That is an effective energy at 300 °C, with the chemical potentials that the bulk's single defects set at the exact composition. δD is its number per area in equilibrium, with its vibrations' entropy, times its diffusion coefficient and an atom's volume, on a terrace with no steps or thermal expansion. Neither δD nor the activation energy is given where it forms for under 0.15 eV in this slab, since a face with so cheap a defect wouldn't stay as it was cut. Rates are from classical harmonic transition-state theory, with the forms in equilibrium with each other, and are poor for barriers under about 0.15 eV. All methods use r²SCAN's vibrations of all the free atoms, in which any mode under 0.6 THz counts as that, but for a saddle's unstable one. Diffusion is that of a walk on the listed hops. A hop with no prefactor of its own takes that of r²SCAN's limiting one, and a form with no vibrations of its own takes the entropy of r²SCAN's lowest. The walk's count of parallel paths can be threefold off. The temperatures stand for a working chip, an accelerated test and the hottest step in making its wiring, at zero pressure. The current's force isn't calculated here. Lengths are in Å, volumes in Å³, charges in e and moments in μB. Bader charges are rough, and are left out where the program found their basins unstable.", "search": {"about": "The potential tried the extra atom's hops, alone and in exchange with a neighbour. The defect could have at most two further misplaced atoms or empty sites, within about 5 Å, and no deeper than 1.6 Å. That width left out its displaced neighbours. A second search, from another seed, went on from the first. It sought no saddle over 7 eV. r²SCAN screened the likely hops by single points, and refined the lowest routes by climbing-image elastic bands.", "on the potential": {"forms": 4, "elastic bands": 46}, "in r²SCAN": {"single points": 11, "relaxations": 2, "elastic bands": 3}}, "supercell": [[10.8946, 0.0, 0.0], [0.0, 10.8946, 0.0], [0.0, 0.0, 25.0]], "top layers of the clean face, in r²SCAN": {"Al": {"mean Bader charge": -0.77, "mean moment": 0.0}, "Lu": {"mean Bader charge": 1.03, "mean moment": 0.0}}, "forms, with energies over each method's lowest": [{"form": 1, "energy, eV": {"r²SCAN": 0.0, "PBEsol": 0.0, "RPBE": 0.0}, "in r²SCAN": {"parts": [{"part": "Al adatom", "height over the top": 0.83, "straight beneath": "Al, 7.5 down", "neighbours": {"Al": "2 at 2.70", "Lu": "1 at 2.92, 2 at 3.01"}, "Bader charge": -0.77, "moment": 0.23}], "structure": {"elements, in order": "Al16Lu12Al25Lu12", "positions": [[2.7237, 1.3618, 7.463], [2.7237, 4.0855, 7.463], [4.0855, 2.7237, 9.3889], [1.3618, 2.7237, 9.3889], [2.7237, 6.8091, 7.463], [2.7237, 9.5328, 7.463], [4.0855, 8.171, 9.3889], [1.3618, 8.171, 9.3889], [8.171, 1.3618, 7.463], [8.171, 4.0855, 7.463], [9.5328, 2.7237, 9.3889], [6.8091, 2.7237, 9.3889], [8.171, 6.8091, 7.463], [8.171, 9.5328, 7.463], [9.5328, 8.171, 9.3889], [6.8091, 8.171, 9.3889], [0.0, 2.7237, 6.5], [0.0, 0.0, 8.4259], [2.7237, 0.0, 10.3518], [0.0, 8.171, 6.5], [0.0, 5.4473, 8.4259], [2.7237, 5.4473, 10.3518], [5.4473, 2.7237, 6.5], [5.4473, 0.0, 8.4259], [8.171, 0.0, 10.3518], [5.4473, 8.171, 6.5], [5.4473, 5.4473, 8.4259], [8.171, 5.4473, 10.3518], [-0.0018, 4.0901, 11.3128], [-0.0019, 1.3571, 11.3128], [1.3737, -0.0062, 13.2611], [4.0844, -0.0159, 13.262], [2.7616, 1.3749, 15.2534], [2.7621, 4.0721, 15.2541], [-0.0009, 9.5342, 11.3158], [-0.0007, 6.8077, 11.3159], [1.3739, 5.4535, 13.2613], [4.0844, 5.4629, 13.2621], [2.722, 6.8563, 15.212], [2.7215, 9.4853, 15.2117], [5.4451, 4.0881, 11.3174], [5.4451, 1.359, 11.3174], [6.8091, -0.0093, 13.2652], [9.523, -0.0082, 13.269], [8.125, 1.3965, 15.205], [8.1258, 4.0507, 15.2048], [5.4475, 9.5335, 11.3119], [5.4476, 6.8082, 11.3119], [6.8092, 5.4564, 13.2652], [9.5231, 5.4553, 13.2689], [8.1734, 6.8483, 15.2406], [8.1726, 9.4934, 15.2405], [1.0458, 2.7233, 16.8465], [2.7117, 2.7235, 12.2817], [-0.0512, 2.7236, 14.1455], [0.0373, 0.0058, 16.0433], [2.7251, 8.171, 12.2512], [-0.0056, 8.1708, 14.1494], [0.0376, 5.4411, 16.0436], [8.1779, 2.7235, 12.2611], [5.4457, 2.7237, 14.1457], [5.4512, -0.016, 16.0102], [8.176, 8.1709, 12.2656], [5.4396, 8.1708, 14.1482], [5.4517, 5.4632, 16.0103]]}}}, {"form": 2, "energy, eV": {"r²SCAN": 0.63, "PBEsol": 0.62, "RPBE": 0.49}, "in r²SCAN": {"parts": [{"part": "Al adatom", "height over the top": 1.46, "straight beneath": "Lu, 7.1 down", "neighbours": {"Al": "2 at 2.68", "Lu": "2 at 2.99"}}]}}], "hops, with energies likewise": [{"hop": 1, "from form": 1, "to form": 1, "moves": ["Al goes 2.09 Å"], "saddle, eV": {"r²SCAN": 0.27, "PBEsol": 0.26, "RPBE": 0.27}}, {"hop": 2, "from form": 1, "to form": 1, "moves": ["Al goes 3.36 Å"], "saddle, eV": {"r²SCAN": 0.93, "PBEsol": 0.9, "RPBE": 0.8}, "r²SCAN Vineyard prefactor from form 1, THz": 34.0}, {"hop": 3, "from form": 2, "to form": 1, "moves": ["Al goes 3.26 Å"], "saddle, eV": {"r²SCAN": 1.07, "PBEsol": 1.0, "RPBE": 0.9}, "r²SCAN Vineyard prefactor from form 1, THz": 46.0, "note": "To within 0.15 Å, its saddle is also that of this hop in another orientation, and they share its rate in the diffusion."}], "directions": {"along [0-11]": {"the hops in one period of r²SCAN's route, each in some orientation and sense": [3, 3], "limiting hop": {"r²SCAN": 3, "PBEsol": 3, "RPBE": 3}, "migration barrier, eV": {"r²SCAN": 1.07, "PBEsol": 1.0, "RPBE": 0.9, "spread": "0.18 eV, or 18% of their mean size"}, "activation energy, with its formation, eV": {"PBEsol": 1.2}, "rates": {"r²SCAN unstable mode, i THz": 2.7, "r²SCAN Vineyard prefactor from form 1, in the fixed cell, THz": 46.0, "log10 of the passages over one such saddle each way, per second, over the number of defects in the lowest form": {"100 °C": {"r²SCAN": -0.8, "PBEsol": 0.1, "RPBE": 1.5, "spread": 2.3}, "300 °C": {"r²SCAN": 4.2, "PBEsol": 4.9, "RPBE": 5.8, "spread": 1.6}, "400 °C": {"r²SCAN": 5.6, "PBEsol": 6.2, "RPBE": 6.9, "spread": 1.3}}}, "log10 of the defect's own diffusion coefficient at 300 °C, in cm²/s": {"r²SCAN": -10.9, "PBEsol": -10.3, "RPBE": -9.4}, "log10 of δD, in cm³/s": {"100 °C": {"PBEsol": -25.6, "spread": 0.0}, "300 °C": {"PBEsol": -20.0, "spread": 0.0}, "400 °C": {"PBEsol": -18.4, "spread": 0.0}}, "limiting saddle, in r²SCAN": {"moving atoms": [{"element": "Al", "off the straight line": 0.85, "neighbours": {"Al": "1 at 2.53, 1 at 3.24, 1 at 3.69", "Lu": "2 at 3.25"}}], "structure": {"elements, in order": "Al16Lu12Al25Lu12", "positions": [[2.7237, 1.3618, 7.463], [2.7237, 4.0855, 7.463], [4.0855, 2.7237, 9.3889], [1.3618, 2.7237, 9.3889], [2.7237, 6.8091, 7.463], [2.7237, 9.5328, 7.463], [4.0855, 8.171, 9.3889], [1.3618, 8.171, 9.3889], [8.171, 1.3618, 7.463], [8.171, 4.0855, 7.463], [9.5328, 2.7237, 9.3889], [6.8091, 2.7237, 9.3889], [8.171, 6.8091, 7.463], [8.171, 9.5328, 7.463], [9.5328, 8.171, 9.3889], [6.8091, 8.171, 9.3889], [0.0, 2.7237, 6.5], [0.0, 0.0, 8.4259], [2.7237, 0.0, 10.3518], [0.0, 8.171, 6.5], [0.0, 5.4473, 8.4259], [2.7237, 5.4473, 10.3518], [5.4473, 2.7237, 6.5], [5.4473, 0.0, 8.4259], [8.171, 0.0, 10.3518], [5.4473, 8.171, 6.5], [5.4473, 5.4473, 8.4259], [8.171, 5.4473, 10.3518], [-0.0095, 4.0913, 11.311], [-0.0066, 1.352, 11.3139], [1.3684, 0.0001, 13.2799], [4.0789, 0.0001, 13.2798], [2.7235, 1.4324, 15.2742], [2.7236, 4.005, 14.8775], [-0.0005, 9.5306, 11.325], [-0.0125, 6.8121, 11.3201], [1.3489, 5.4871, 13.2255], [4.0984, 5.4871, 13.2255], [2.7236, 6.853, 15.2303], [2.7236, 9.4994, 15.24], [5.4567, 4.0913, 11.311], [5.4539, 1.352, 11.3138], [6.8139, -0.0104, 13.2809], [9.5281, -0.0104, 13.281], [8.171, 1.4004, 15.2338], [8.1707, 4.0409, 15.2567], [5.4478, 9.5306, 11.3249], [5.4598, 6.8121, 11.3201], [6.8131, 5.4455, 13.3005], [9.5287, 5.4455, 13.3006], [8.1708, 6.8231, 15.2768], [8.1709, 9.4813, 15.2665], [2.7224, 3.8681, 17.408], [2.7236, 2.7005, 12.2146], [0.0103, 2.7149, 14.137], [0.0174, 0.0196, 16.0337], [2.7237, 8.1823, 12.2563], [0.0135, 8.1624, 14.1897], [0.1507, 5.3644, 16.0939], [8.171, 2.7223, 12.2708], [5.4371, 2.7147, 14.1367], [5.4298, 0.0196, 16.0335], [8.1709, 8.1634, 12.2829], [5.4337, 8.1623, 14.1898], [5.2963, 5.3639, 16.0937]]}}}, "across [0-11]": {"the hops in one period of r²SCAN's route, each in some orientation and sense": [2, 1], "limiting hop": {"r²SCAN": 2, "PBEsol": 2, "RPBE": 2}, "migration barrier, eV": {"r²SCAN": 0.93, "PBEsol": 0.9, "RPBE": 0.8, "spread": "0.13 eV, or 15% of their mean size"}, "activation energy, with its formation, eV": {"PBEsol": 1.09}, "rates": {"r²SCAN unstable mode, i THz": 3.2, "r²SCAN Vineyard prefactor from form 1, in the fixed cell, THz": 34.0, "log10 of the passages over one such saddle each way, per second, over the number of defects in the lowest form": {"100 °C": {"r²SCAN": 1.0, "PBEsol": 1.4, "RPBE": 2.7, "spread": 1.7}, "300 °C": {"r²SCAN": 5.4, "PBEsol": 5.6, "RPBE": 6.5, "spread": 1.1}, "400 °C": {"r²SCAN": 6.6, "PBEsol": 6.8, "RPBE": 7.6, "spread": 1.0}}}, "log10 of the defect's own diffusion coefficient at 300 °C, in cm²/s": {"r²SCAN": -9.4, "PBEsol": -9.1, "RPBE": -8.3}, "log10 of δD, in cm³/s": {"100 °C": {"PBEsol": -24.0, "spread": 0.0}, "300 °C": {"PBEsol": -18.9, "spread": 0.0}, "400 °C": {"PBEsol": -17.4, "spread": 0.0}}, "limiting saddle, in r²SCAN": {"moving atoms": [{"element": "Al", "off the straight line": 0.48, "neighbours": {"Al": "2 at 2.61"}, "Bader charge": -0.13}], "structure": {"elements, in order": "Al16Lu12Al25Lu12", "positions": [[2.7237, 1.3618, 7.463], [2.7237, 4.0855, 7.463], [4.0855, 2.7237, 9.3889], [1.3618, 2.7237, 9.3889], [2.7237, 6.8091, 7.463], [2.7237, 9.5328, 7.463], [4.0855, 8.171, 9.3889], [1.3618, 8.171, 9.3889], [8.171, 1.3618, 7.463], [8.171, 4.0855, 7.463], [9.5328, 2.7237, 9.3889], [6.8091, 2.7237, 9.3889], [8.171, 6.8091, 7.463], [8.171, 9.5328, 7.463], [9.5328, 8.171, 9.3889], [6.8091, 8.171, 9.3889], [0.0, 2.7237, 6.5], [0.0, 0.0, 8.4259], [2.7237, 0.0, 10.3518], [0.0, 8.171, 6.5], [0.0, 5.4473, 8.4259], [2.7237, 5.4473, 10.3518], [5.4473, 2.7237, 6.5], [5.4473, 0.0, 8.4259], [8.171, 0.0, 10.3518], [5.4473, 8.171, 6.5], [5.4473, 5.4473, 8.4259], [8.171, 5.4473, 10.3518], [-0.0071, 4.0932, 11.312], [-0.0071, 1.3541, 11.312], [1.3599, -0.0205, 13.2484], [4.0874, -0.0206, 13.2483], [2.7237, 1.3746, 15.0849], [2.7237, 4.0727, 15.0849], [-0.013, 9.5309, 11.3182], [-0.0129, 6.8111, 11.3183], [1.3599, 5.4679, 13.2484], [4.0874, 5.4679, 13.2483], [2.7237, 6.862, 15.1929], [2.7236, 9.4799, 15.1929], [5.4544, 4.0932, 11.312], [5.4544, 1.3541, 11.312], [6.8126, -0.0061, 13.2926], [9.5293, -0.0061, 13.2927], [8.1709, 1.4047, 15.2415], [8.171, 4.0426, 15.2416], [5.4603, 9.5309, 11.3182], [5.4603, 6.8111, 11.3182], [6.8126, 5.4535, 13.2927], [9.5293, 5.4535, 13.2927], [8.1709, 6.8388, 15.2825], [8.1709, 9.5032, 15.2824], [2.7238, 2.7237, 17.3241], [2.7237, 2.7236, 12.2372], [0.0043, 2.7237, 14.1399], [0.086, 0.0746, 16.0509], [2.7236, 8.171, 12.246], [0.0022, 8.171, 14.1867], [0.0861, 5.3727, 16.0509], [8.1709, 2.7237, 12.2704], [5.443, 2.7237, 14.1398], [5.3612, 0.0745, 16.0508], [8.171, 8.171, 12.2854], [5.4451, 8.171, 14.1866], [5.3613, 5.3728, 16.0508]]}}}}, "for reference, copper's adatom on (111), calculated alike": {"migration barrier, eV": {"r²SCAN": 0.05, "PBEsol": 0.05, "RPBE": 0.05}, "activation energy, with its formation, eV": {"r²SCAN": 0.94, "PBEsol": 0.99, "RPBE": 0.75}}, "doubts": ["In r²SCAN the Lu vacancy on (100) forms for under 0.15 eV, so in equilibrium this face wouldn't stay as it was cut.", "Some of these results are doubtful; see the notes after them."], "notes_on_the_results": {"doubts": ["The search found other magnetic states, lower by up to 0.06 eV in r²SCAN. Their energies are used, but their structures weren't relaxed again. r²SCAN tends to overstate metals' magnetism.", "In r²SCAN the Al adatom on (100) forms for under 0.15 eV, so in equilibrium this face wouldn't stay as it was cut."]}, "run_times": ["r²SCAN relaxation of the crystal, and its stresses in each functional, in the DFT code (6 atoms): 44 s on 16 vCPUs (AMD EPYC).", "r²SCAN relaxation of the clean face in the DFT code (16 atoms): 18 s on 16 vCPUs (Intel Xeon).", "r²SCAN relaxation (64 atoms): 22 s on 16 vCPUs (AMD EPYC).", "r²SCAN single point, with a search for lower electronic states, in the DFT code (64 atoms): 4,937 s on 16 vCPUs (Intel Xeon).", "PBEsol single point, with a search for lower electronic states, in the DFT code, 6 runs (64 to 65 atoms): 13 to 21 s each on one H100.", "RPBE single point, with a search for lower electronic states, in the DFT code, 6 runs (64 to 65 atoms): 14 to 22 s each on one H100.", "r²SCAN vibrations in the DFT code, 2 runs (64 to 65 atoms): 37 to 80 s each on one H100.", "search for forms and paths on a learned potential, 2 runs (65 atoms): 299 to 371 s each on 16 vCPUs (AMD EPYC, Intel Xeon).", "r²SCAN single points on proposed structures in the DFT code, 3 runs (65 atoms): 12 to 15 s each on one H100.", "r²SCAN relaxation, 2 runs (65 atoms): 9 to 15 s each on one H100.", "r²SCAN climbing-image elastic band in the DFT code, 3 runs (65 atoms): 18 to 43 s each on one H100.", "r²SCAN single point, with a search for lower electronic states, in the DFT code, 5 runs (65 atoms): 65 to 76 s each on one H100.", "r²SCAN vibrations, for some of the atoms, in the DFT code, 4 runs (65 atoms): 69 to 94 s each on one H100."]}